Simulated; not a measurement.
{"formula": "Ca3Mg2Cu2Sb4", "space_group": "P-3m1", "property": "refractive index and optical absorption", "method": {"name": "r²SCAN+rVV10 by independent particles, moved to HSE06's gap, without excitons, local fields, phonons or spin–orbit coupling", "program": "dft", "known_error": "In our tests on 54 crystals with direct gaps over 1.2 eV, it missed the refractive index measured below the gap by 3% on average, while Abbe numbers were about a quarter too high, and absorption near the edge was often only half the measured."}, "notes": ["If p, d or f levels of Sb form a band edge, spin–orbit coupling mixes them, which can brighten a weak or forbidden transition, though not one that parity forbids, and can shrink the spread between polarisations.", "The onsets share the error of HSE06's gap. In our tests on 80 compounds of Cu or Ag, HSE06 missed the measured gap by 0.35 eV on average, and was usually too narrow.", "The remaining notes are on the crystal's structure and ground state.", "With spin–orbit coupling a gap in r²SCAN+rVV10 is usually too narrow, so it needn't be nearer the real one than the gap without."], "caution": "Some of these results are doubtful; see the notes after them.", "values": {"refractive_index_at_long_wavelengths": 3.25, "electronic_permittivity": 10.5, "refractive_index_at_589_nm": 4.15, "refractive_index_at_589_nm_by_polarisation": {"across c": 4.26, "along c": 3.92}, "birefringence_at_long_wavelengths": 0.125, "birefringence_at_589_nm": 0.341, "abbe_number": null, "onset_of_direct_absorption_at_1_per_μm_eV": 1.8, "onset_above_band_gap_eV": 1.18, "onset_of_direct_absorption_at_10_per_μm_eV": 2.28, "direct_absorption_at_589_nm_per_μm": 3.7, "efficiency_of_an_ideal_solar_cell_0.5_μm_thick_by_direct_absorption_percent": 5.8}, "structure": {"cell": {"a": 4.508, "c": 15.697}, "sites": [["Ca", "1a", 0, 0, 0], ["Ca", "2c", 0, 0, 0.2564], ["Mg", "2d", "1/3", "2/3", 0.4381], ["Cu", "2d", "1/3", "2/3", 0.8702], ["Sb", "2d", "1/3", "2/3", 0.1278], ["Sb", "2d", "1/3", "2/3", 0.6244]], "relaxed_in": "r²SCAN+rVV10", "starting_structure": "a calculated one from the Alexandria database"}, "ground_state": {"method": "r²SCAN+rVV10", "program": "dft", "energy_above_hull_meV_per_atom": 13, "magnetic_order": "none"}, "notes_on_the_results": {"notes": ["Every transition is moved up by 0.50 eV, which makes the least direct gap 1.62 eV, as in HSE06. The band gap in HSE06 is 0.62 eV, and without phonons nothing is absorbed between the two.", "The transition across r²SCAN+rVV10's least direct gap, at Γ, is forbidden or nearly so: its Kane energy 2|p|²/m is under 0.01 eV. The first transition at that point whose mean Kane energy is 1 eV or more lies 0.15 eV higher.", "Some polarisation reaches 1 per μm at 1.78 eV, and at 2.30 eV all of them do, a spread of 0.51 eV. By axis, it is first reached at 1.78 eV across c and 2.30 eV along c.", "Up to 9 eV, the mean ε₂, smoothed, has peaks of 22 at 3.0 eV and 13 at 4.6 eV.", "Light of 589 nm lies above the direct gap, so the index there is the real part of a complex one, which we haven't tested and which can change fast with the wavelength. The mean index rises by 0.9754 from 656 to 486 nm, for an Abbe number of 3.2, which doesn't count, since the crystal absorbs at or near those wavelengths.", "Sunlight (AM1.5G) offers 61.6 mA/cm² above the band gap of 0.62 eV, of which a film 500 nm thick on a mirror, with no reflection at its front, absorbs 19.7 by direct transitions. With only the radiative loss of a perfect absorber with that gap, a film's efficiency would be 5.8%. With so indirect a gap a real film also absorbs with a phonon's help, as silicon does, and could be far more efficient.", "Spin–orbit coupling, which is left out, narrows the least direct gap by 0.17 eV, and may move the onsets by as much. The absorption at 589 nm could then be much stronger.", "The remaining notes are on the crystal's structure and ground state.", "In r²SCAN+rVV10, a gap as narrow as this crystal's is often half the real one, or less."]}, "run_times": {"this_property": ["HSE06 single point (11 atoms, 72 k-points): 25 s on 16 vCPUs (AMD EPYC).", "r²SCAN+rVV10 single point with independent-particle optics, 2 runs (11 atoms, 144 k-points): 37 s (1 k-point for the optics, 32 empty bands) and 5.2 min (66 empty bands) on 4 vCPUs (AMD EPYC).", "Together these used 30 vCPU-minutes."]}}